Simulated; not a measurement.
{"formula": "CaAu2Sn", "space_group": "P6_3/mmc", "property": "orbital make-up of the electronic states", "method": {"name": "r²SCAN, with Löwdin's projections of the states", "program": "our DFT code", "known_error": "In our tests on 61 crystals, our DFT code and VASP agreed within 0.05 eV on a centre and 1 point on a share nine times in ten, but another choice of orbitals often changes a share by 10 to 60% of itself, and typically moves a centre by 0.1 eV, or by 0.3 for an early metal's d and 0.7 for a metal's p."}, "notes": ["Our DFT code projects the states on free atoms' orbitals, made orthogonal by Löwdin's method, and our own script averages over energy, so counts and shares are approximate.", "A shell's centre is the mean energy of the middle 80% of its filled states, over all its element's atoms, and its marks are the means around their 10% and 90% points. Its count includes its share of the bonds, so a formally empty shell has one too.", "Energies are from the Fermi level, and states are counted down to −12 eV, or −17 for Sn 5s and Sn 5p. A shell may have gaps between its marks, so its centre is a mean and needn't be a level. Weight in a distant band can pull a mark far out, and the centre too.", "Densities of states are of both spins, and are converged to about 5%, except beside narrow peaks and in dips. Those at the Fermi level are averaged over about 0.1 eV, so beside a steep edge they take in its tail.", "The rest of the states lies in shells that aren't named, such as most elements' outer s, or in no orbital, as between the atoms. Most metals' empty p shells aren't projected on, so their neighbours' counts and shares take in part of that weight.", "The empty d shell of Ca is projected on for the shares, and not for the counts.", "The d shell of Ca is wide enough to take in part of the neighbours' states, so its weight at the Fermi level can be too high.", "These states are calculated without spin–orbit coupling, which would split Au 5d and Sn 5p."], "caution": "The crystal's structure or ground state is in some doubt; see the notes after the results.", "values": {"filled_shells": {"Au 5d": {"electrons_per_atom": 9.7, "centre_eV": -4.79, "lower_mark_eV": -5.8, "upper_mark_eV": -3.5}, "Sn 5s": {"electrons_per_atom": 1.7, "centre_eV": -7.44, "lower_mark_eV": -9.4, "upper_mark_eV": -2.1}, "Sn 5p": {"electrons_per_atom": 3.2, "centre_eV": -3.06, "lower_mark_eV": -6.3, "upper_mark_eV": -0.5}}, "states_at_the_fermi_level_per_eV_per_atom": 0.46, "mean_states_per_eV_per_atom_in_ranges_from_the_fermi_level": {"−1.5 to 0 eV": 0.39, "−0.3 to 0 eV": 0.39, "0 to 0.3 eV": 0.52, "0 to 1.5 eV": 0.34}, "shares_at_the_fermi_level_percent": {"Sn 5p": 43, "Ca 3d": 21, "Au 5d": 12, "Sn 5s": 3, "the rest": 21}, "states_at_the_fermi_level_per_eV_per_atom_of_its_element": {"Ca 3d": 0.4, "Au 5d": 0.11, "Sn 5s": 0.058, "Sn 5p": 0.79}}, "structure": {"cell": {"a": 4.731, "c": 9.275}, "sites": [["Ca", "2c", "1/3", "2/3", 0.25], ["Au", "4f", "1/3", "2/3", 0.594], ["Sn", "2a", 0, 0, 0]], "relaxed_in": "r²SCAN", "starting_structure": "a calculated one from the Alexandria database"}, "ground_state": {"method": "r²SCAN", "program": "our DFT code", "energy_above_hull_meV_per_atom": 20, "magnetic_order": "none"}, "notes_on_the_results": {"notes": ["Within 1.5 eV of the Fermi level the density of states, per eV and atom and averaged over about 0.1 eV, is highest (0.54) at +0.25 eV. Within 1.5 eV of the Fermi level it is lowest (0.18) at the upper end of that range.", "The remaining notes are on the crystal's structure and ground state.", "Learned potentials relaxed some other structures of this formula and put them higher, and DFT didn't calculate them, so one may still be lower."]}, "run_times": {"this_property": ["Our DFT code, r²SCAN single point with density of states, 2 runs (8 atoms, 324 k-points, 1,792-point k-mesh for the density of states): 35 to 38 s each on 4 vCPUs (AMD EPYC).", "Of these, the runs added for the analysis of the shells (methods run: r²SCAN) used 2.3 vCPU-minutes.", "Of these, the runs added for the analysis of the Fermi level (methods run: r²SCAN) used 2.5 vCPU-minutes.", "A calculation may also rest on runs that weren't added for it."]}}